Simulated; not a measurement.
{"title": "InCH₃(g) → InCH₃*, on GaN(0001)-2×2 with Ga adatoms", "sort": "adsorption of a growth species", "process": "epitaxy on GaN from the vapour, or its doping, pretreatment or contamination", "equation": "InCH₃(g) → InCH₃*", "surface": "GaN(0001)-2×2 with Ga adatoms: the face that ends in Ga, with one adatom over a second-layer atom (the T4 site) and one rest atom in each 2×2 unit. It is clean. In the equation, * marks a group on the surface.", "molecules": ["monomethylindium"], "series": [{"series": "adsorption of a growth species, as the reaction changes (crystal: GaN; face: (0001)-2×2 with metal adatoms; cover: none)", "what_changes": "the reaction", "here": "InCH₃(g) → InCH₃*"}, {"series": "adsorption of a growth species, as the crystal changes (reaction: InCH₃(g) → InCH₃*; face: (0001)-2×2 with metal adatoms; cover: none)", "what_changes": "the crystal", "here": "GaN"}, {"series": "adsorption of a growth species, as the face changes (reaction: InCH₃(g) → InCH₃*; crystal: GaN; cover: none)", "what_changes": "the face", "here": "(0001)-2×2 with metal adatoms"}], "method": {"slab": "The slab has 8 atomic layers, and was built at the bulk's r²SCAN+rVV10 lattice constants. Its lowest two layers are held, as is the underside's ending of H on three dangling bonds in four and BF₃ on the fourth. The top's reconstruction and cover were chosen, and weren't tested against others. For this record DFT relaxed all but the 45 held atoms of the slab's 120 (Ga₅₁B₃N₄₈H₉F₉), in a periodic cell of 11.01 by 11.01 Å at 120° (1.05 nm²) that is 27.5 Å high.", "dft": "Plane-wave PAW DFT in our DFT code, with a cutoff of 570 eV (around which the plane waves fade out), a 2×2 mesh of k-points shifted from Γ by 0.5 and 0.5 of a step, Gaussian smearing of 0.02 eV and a dipole correction. Each gas is one molecule in a box, at the same cutoff. Structures were converged on r²SCAN+rVV10's own forces, to 0.03 eV/Å unless a doubt says otherwise, by our optimiser, in which a learned potential only chooses the next point. Each energy is then a single point with a search for lower electronic states, magnetic ones included. The values in HSE06-D3(BJ), rev-vdW-DF2, RPBE and ωB97M-V are such single points on r²SCAN+rVV10's structures, and not those methods' own minima or saddles. RPBE has no dispersion term, so can put a state that dispersion binds, as it does a large adsorbed molecule, far too high.", "search": "Where a state's sites or forms were searched, that was done with the potential PET-MAD (PET-MAD-S 1.6, learned from r²SCAN without spin), with D3(BJ) added. DFT relaxed the lowest few, and its lowest is given, passing over any that were seen to have split or swapped atoms. A lower form may exist."}, "known_errors": ["This sort of step hasn't been checked against measurements. Where 17 of our saddles' energies from the gas were set against experiments, mostly for small molecules on silicon and metals, r²SCAN+rVV10 was off by 0.38 eV on average (70% of their mean size), and too low in 16. On the same structures the error was 0.30 eV (55%) in rev-vdW-DF2, 0.28 eV (51%) in RPBE.", "On our structures, mostly of non-metals, VASP's single points repeated 133 of r²SCAN+rVV10's barriers to 0.008 eV on average (1% of their mean size), and 159 reaction energies to 0.012 eV (1%). A finer k-mesh moved such values by under 0.01 eV on average (under 1%), and by 0.17 eV at most.", "Energies are electronic ones, extrapolated to no smearing, with no zero-point, thermal or entropy terms and no spin–orbit coupling. They hold for this slab and coverage, and the slab's size wasn't varied for this case."], "values": [{"quantity": "adsorption energy", "definition": "The energy with the molecule in the lowest place that was found, less that of the surface and the molecule apart, so it's negative where it binds. No path from the gas was calculated.", "eV": {"r²SCAN+rVV10": -2.59, "HSE06-D3(BJ)": -2.68, "rev-vdW-DF2": -2.19, "RPBE": -1.61}, "agreement": "The slab's 3 methods with dispersion agree on the sign, and span 0.49 eV, or 19% of r²SCAN+rVV10's value. RPBE, without dispersion, has the same sign as r²SCAN+rVV10."}], "states": {"about": "All of these are r²SCAN+rVV10's, unless a key names another method. An atom's number is its place in the cell, and a bonded neighbour is any atom within about 1.3 times the sum of the covalent radii, which at a saddle can be a mere contact. A slab's gap and edges are those of the whole thin slab at its k-points, surface states and underside included, so they aren't the material's own. Those points omit Γ, so they can overstate even the slab's gap, and serve only to compare states. Where a molecule has no bound empty level, its LUMO is a state of its box. The dipole is the whole cell's, and is positive where its positive end is on top.", "each": [{"state": "the surface", "formula": "Ga₅₁B₃N₄₈H₉F₉", "forms_relaxed_by_dft": 1, "gap_eV": {"r²SCAN+rVV10": 1.21, "HSE06-D3(BJ)": 1.7}, "band_edges_from_the_vacuum_eV": {"r²SCAN+rVV10": {"highest_filled": -4.92, "lowest_empty": -3.71}, "HSE06-D3(BJ)": {"highest_filled": -5.02, "lowest_empty": -3.32}}, "dipole_e_Å": 1.11}, {"state": "InCH₃ in the gas", "formula": "InCH₃", "bonded_neighbours_Å": {"In1": "C2 2.23", "C2": "H4 1.09, H5 1.09, H3 1.09, In1 2.23"}, "bader_charges_e": {"In1": 0.51, "C2": -0.44}, "homo_lumo_gap_eV": {"r²SCAN+rVV10": 2.76, "HSE06-D3(BJ)": 3.22}}, {"state": "InCH₃ on the surface", "formula": "Ga₅₁InB₃CH₁₂N₄₈F₉", "forms_relaxed_by_dft": 5, "bonded_neighbours_Å": {"In121": "C122 2.17, Ga3 2.57, Ga119 2.80, Ga1 3.29, Ga6 3.32", "C122": "H124 1.09, H125 1.09, H123 1.09, In121 2.17"}, "bader_charges_e": {"In121": 0.56, "C122": -0.36}, "gap_eV": {"r²SCAN+rVV10": 1.09, "HSE06-D3(BJ)": 1.54}, "band_edges_from_the_vacuum_eV": {"r²SCAN+rVV10": {"highest_filled": -4.59, "lowest_empty": -3.5}, "HSE06-D3(BJ)": {"highest_filled": -4.69, "lowest_empty": -3.16}}, "dipole_e_Å": 1.28, "positions_Å": "Ga1 3.64 0.01 16.47; Ga3 0.92 1.59 16.48; Ga6 3.64 3.17 16.47; Ga119 4.68 1.59 18.20; In121 1.95 1.55 18.83; C122 2.16 1.51 20.99; H123 2.62 0.57 21.29; H124 2.79 2.33 21.32; H125 1.18 1.60 21.44"}]}, "run_times": ["relaxations with the learned potential PET-MAD and D3(BJ) (125 atoms): 88 s on 8 vCPUs (Intel Xeon).", "r²SCAN+rVV10 relaxation in our DFT code, with the learned potential PET-MAD choosing the steps, 6 runs (120 to 125 atoms): 102 to 684 s each on 16 vCPUs (AMD EPYC, Intel Xeon).", "r²SCAN+rVV10 single point in our DFT code, with a search for lower electronic states, 6 runs (120 to 125 atoms): 310 to 768 s each on 16 vCPUs (AMD EPYC, Intel Xeon).", "rev-vdW-DF2 single point in our DFT code, with a search for lower electronic states, 2 runs (120 to 125 atoms): 195 to 212 s each on 16 vCPUs (AMD EPYC).", "RPBE single point in our DFT code, with a search for lower electronic states, 2 runs (120 to 125 atoms): 199 to 325 s each on 16 vCPUs (AMD EPYC, AMD EPYC 9755).", "HSE06-D3(BJ) single point in our DFT code, with a search for lower electronic states (120 atoms): 34 s on one H200.", "ωB97M-V single point in our DFT code, with a search for lower electronic states (120 atoms): 62 s on one H200.", "r²SCAN+rVV10 relaxation of a molecule in our DFT code, with the learned potential PET-MAD choosing the steps (5 atoms): 23 s on 8 vCPUs (AMD EPYC).", "r²SCAN+rVV10 single point of a molecule in our DFT code, with a search for lower electronic states (5 atoms): 34 s on 8 vCPUs (AMD EPYC).", "rev-vdW-DF2 single point of a molecule in our DFT code, with a search for lower electronic states (5 atoms): 37 s on 8 vCPUs (Intel Xeon).", "RPBE single point of a molecule in our DFT code, with a search for lower electronic states (5 atoms): 22 s on 8 vCPUs (Intel Xeon).", "HSE06-D3(BJ) single point of a molecule in our DFT code, with a search for lower electronic states (5 atoms): 44 s on 8 vCPUs (Intel Xeon).", "ωB97M-V single point of a molecule in our DFT code, with a search for lower electronic states (5 atoms): 108 s on 8 vCPUs (Intel Xeon).", "HSE06-D3(BJ) single point in our DFT code, with a search for lower electronic states (125 atoms): 30 s on one H100."]}